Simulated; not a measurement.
{"case": "B in place of Si at the interface of CoSi₂(111) on Si(111), type B", "method": "The results below are calculated by density functional theory, and not measured. Each follows the name of its functional. The learned potential PET-MAD relaxed 181 starting structures. From its lowest and displacements of the best, r²SCAN in our DFT code (PAW, 500 eV, Gaussian smearing of 0.1 eV) relaxed 22 to 0.02 eV/Å on a shifted 3×3 k-mesh, and gave the listed sites' values on 6×6. The slab has a dipole correction. Its two ends are held, at the distance that PET-MAD's relaxation or else the clean cell gave, unless r²SCAN's stress across it was over 0.3 GPa and so reset that. HSE06, also in our DFT code, ran on the whole cell at r²SCAN's structures. Its value is its difference from r²SCAN on 4×4, added to r²SCAN's. Taking that on 3×3 instead moves the energies and shifts that are given by up to 0.07 eV. For 4 of HSE06's sites our DFT code warned that a state with a gap or unpaired electrons might lie lower, which wasn't pursued. Band edges are the bulk crystal's in the same functional, placed in the cell by the potential at its atoms. For the lower density, only each region's lowest site, and any undistorted rival of a distorted one, were relaxed again by r²SCAN in a wider cell, with spin where they had it and values on 3×3. The meshes leave a change of under about 0.03 eV between the densities unresolved. A site has spin only where a moment is given. Nothing has spin–orbit coupling.", "check_against_measurements": "This method failed its check against measurements: r²SCAN missed 14 segregation and partition energies at silicides and germanides by 0.46 eV (root mean square), against 0.28 eV for guessing zero, though nearly all of those rest on one study each and about half weren't at equilibrium. Its shifts at the lowest site missed 22 measured changes in the effective barrier, mostly at unknown densities of dopant, by 0.26 eV, against 0.29 eV for guessing no change, and had the right sign for only 11 of the 15 that were 0.1 eV or more. No measurement tested the segregation energy from the semiconductor's interior, which site is lowest, the barriers themselves, or any value in HSE06 or at the lower density.", "numerical_checks": "In 24 cases at contacts, r²SCAN single points in VASP came within 0.08 eV of our DFT code's for one segregation energy each and any shift, and a finer k-mesh moved those by up to 0.04 eV. A longer search found no lower site for that energy but for a form of Se in Si that only a dense sheet can take. A slab thinner by a fifth moved four dopants' energies at one contact by up to 0.07 eV from the semiconductor's interior and 0.13 eV from the metal's.", "limits": "This is one ordered interface at 0 K, with one dopant atom in each cell. It has no steps, dislocations, vacancies, clusters or second phases, which can dominate a real sample, and nothing tests whether so much of the dopant would dissolve.", "interface": "Calculated figures here are r²SCAN's, unless another method is named. CoSi₂ (fluorite type, space group Fm-3m, with a = 5.32 Å before straining) is laid with its (111) face on Si(111), and its [−1 0 1] direction along the semiconductor's [1 0 −1]. The semiconductor has r²SCAN's own lattice, and the contact is strained to fit it, by +2.4% both along that direction and across it. That leaves it under a mean tension of 5.6 GPa, which a relaxed film lacks. That stress lowers a dopant's energy inside the contact by about 0.18 eV for each 5 Å³ that it adds, and does the opposite for one that shrinks the crystal. The Si ends in a plane of 4 Si. The next plane has 4 Si, and the one over it 4 Co. The bonds from the semiconductor to the contact, up to 1.2 times the sum of the covalent radii, are 4 Si–Co of 2.35 Å. In type B the silicide is turned by 180° about the normal. Each Co atom at the interface has eight Si neighbours. The slab has 29 Å of the semiconductor under 16 Å of the contact. The contact's far face is held on the strained crystal's sites, and is bare. Hydrogen closes every bond of the semiconductor's far face. The learned potential PET-MAD searched over where each crystal ends and how the two lie, with single atoms of Co and Si added or removed, and r²SCAN relaxed 5 of its lowest structures. The lowest of those was taken. Short anneals with that potential then found no lower arrangement of the same atoms. The search may have missed a lower structure, and kept only abrupt ones, so any mixing or further reaction of the two crystals is left out. The structure wasn't compared with a measured one.", "definitions": "The segregation energy is that of the cell with B on the lowest site found at the interface, less that with it on the lowest found in one side's interior, both in place of Si. It is negative where the dopant prefers the interface, which reaches from about 4.5 Å under the boundary to 2.9 Å over it. The boundary is the height at which Si, below, meets CoSi₂. The energies in sites count from that lowest site at the interface. Every cell is neutral and has one dopant, so in an interior too the dopants form a sheet. Its carriers can pass to the other side, 1 to 2 nm away, so that reference isn't a bulk crystal's at a set Fermi level. The shift is the doped cell's barrier for electrons less the clean cell's, from the electrostatic potential at the deep atoms of each side, so that it includes any band bending in the first 1 to 2 nm. The barrier for holes changes by as much the other way. A barrier lies between the Fermi level and a band edge of bulk Si, and is negative where the Fermi level is in that band. B was also tried in place of Co or as an interstitial, with DFT only where the potential put that near the lowest. Sites that replace different atoms are compared at the chemical potentials that the crystals Si and CoSi₂ set.", "warnings": ["In r²SCAN the fit leaves CoSi₂ under a mean tension of 5.6 GPa, which can move a misfitting dopant's energy there by tenths of an eV from a relaxed film's.", "Some of these results are doubtful; see the notes after them."], "dopant_density_in_1e14_per_cm2": 1.95, "segregation_energy_eV": {"from the interior of Si": {"r2SCAN": -0.18, "HSE06": -0.26}, "from the interior of CoSi₂": {"r2SCAN": -0.64, "HSE06": -0.42}}, "electron_barrier_shift_eV": {"r2SCAN": 0.26, "HSE06": 0.45}, "lowest_site_at_the_interface": {"relaxed_in": "r2SCAN", "place": "the third atomic layer of Si", "sort": "in place of Si", "height_over_the_boundary_A": -4.3, "neighbours": "4 Si at 2.06 to 2.13 Å", "replaces_atom": 70}, "partition_energy_eV": {"inside CoSi₂ less inside Si": {"r2SCAN": 0.46, "HSE06": 0.16}}, "barriers_eV": {"r2SCAN": {"clean": {"for electrons": 0.53, "for holes": 0.25}, "doped": {"for electrons": 0.79, "for holes": -0.01}}, "HSE06": {"clean": {"for electrons": 0.71, "for holes": 0.45}, "doped": {"for electrons": 1.16, "for holes": 0.0}}}, "at_a_lower_density_in_r2SCAN": {"dopant_density_in_1e14_per_cm2": 0.65, "segregation_energy_eV": {"from the interior of Si": -0.18, "from the interior of CoSi₂": -0.81}, "electron_barrier_shift_eV": 0.23, "neighbours_at_the_interface": "4 Si at 2.08 to 2.09 Å"}, "over_all_sorts_of_site_in_r2SCAN": {"lowest_sort": {"at the interface": "in place of Si", "inside Si": "in place of Si", "inside CoSi₂": "in place of Co"}, "segregation_energy_eV": {"from the interior of Si": -0.18, "from the interior of CoSi₂": 0.22}, "electron_barrier_shift_eV": 0.26}, "sites": [{"relaxed_in": "r2SCAN", "place": "the interior of Si", "sort": "in place of Si", "height_over_the_boundary_A": -14.6, "neighbours": "4 Si at 2.07 to 2.13 Å", "replaces_atom": 36, "counts_as_the_interface": false, "energy_eV": {"r2SCAN": 0.18, "HSE06": 0.26}, "raises_the_upper_ends_levels_against_the_lowers_by_eV": {"r2SCAN": -0.3}}, {"relaxed_in": "r2SCAN", "place": "the sixth atomic layer of Si", "sort": "in place of Si", "height_over_the_boundary_A": -8.3, "neighbours": "4 Si at 2.07 to 2.13 Å", "replaces_atom": 40, "counts_as_the_interface": false, "energy_eV": {"r2SCAN": 0.13}, "raises_the_upper_ends_levels_against_the_lowers_by_eV": {"r2SCAN": -0.26}}, {"relaxed_in": "r2SCAN", "place": "the third atomic layer of Si", "sort": "in place of Si", "height_over_the_boundary_A": -4.3, "neighbours": "4 Si at 2.06 to 2.13 Å", "replaces_atom": 70, "counts_as_the_interface": true, "energy_eV": {"r2SCAN": 0.0, "HSE06": 0.0}, "electron_barrier_shift_eV": {"r2SCAN": 0.26, "HSE06": 0.45}}, {"relaxed_in": "r2SCAN", "place": "the second atomic layer of Si", "sort": "in place of Si", "height_over_the_boundary_A": -1.9, "neighbours": "4 Si at 2.06 to 2.16 Å", "replaces_atom": 71, "counts_as_the_interface": true, "energy_eV": {"r2SCAN": 0.13, "HSE06": 0.08}, "electron_barrier_shift_eV": {"r2SCAN": 0.24, "HSE06": 0.41}}, {"relaxed_in": "r2SCAN", "place": "the first atomic layer of Si", "sort": "in place of Si", "height_over_the_boundary_A": -1.1, "neighbours": "4 Si at 2.13 to 2.23 Å and 1 Co at 2.41 Å", "replaces_atom": 72, "counts_as_the_interface": true, "energy_eV": {"r2SCAN": 0.36}, "electron_barrier_shift_eV": {"r2SCAN": 0.18}}, {"relaxed_in": "r2SCAN", "place": "the first atomic layer of CoSi₂", "sort": "in place of Si", "height_over_the_boundary_A": 1.2, "neighbours": "3 Co at 2.16 to 2.17 Å and 3 Si at 2.35 to 2.36 Å", "replaces_atom": 73, "counts_as_the_interface": true, "energy_eV": {"r2SCAN": 0.41}, "electron_barrier_shift_eV": {"r2SCAN": 0.15}}, {"relaxed_in": "r2SCAN", "place": "the interior of CoSi₂", "sort": "in place of Co", "height_over_the_boundary_A": 7.5, "neighbours": "8 Si at 2.23 to 2.39 Å", "replaces_atom": 113, "counts_as_the_interface": false, "energy_eV": {"r2SCAN": -0.22}}, {"relaxed_in": "r2SCAN", "place": "the interior of CoSi₂", "sort": "in place of Si", "height_over_the_boundary_A": 9.8, "neighbours": "4 Co at 2.09 to 2.29 Å", "replaces_atom": 114, "counts_as_the_interface": false, "energy_eV": {"r2SCAN": 0.64, "HSE06": 0.42}}], "change_in_an_electrons_potential_energy": {"about": "In r²SCAN, with the dopant on that lowest site: the median over the other atoms in slices of 4 Å, against the deep atoms of Si.", "height_over_the_boundary_A": [-30, -27, -22, -17, -14, -10, -6, -2, 2, 6, 10, 14, 17], "eV": [-0.01, -0.01, -0.01, 0.02, 0.05, 0.12, 0.19, -0.06, -0.21, -0.25, -0.27, -0.27, -0.26]}, "structures": {"about": "Cartesian positions in Å, both relaxed in r²SCAN. The doped one has the lowest site at the interface, and began from PET-MAD's relaxed structure. Atoms count from 1.", "cell": [[7.6993, 0.0, 0.0], [-3.8496, 6.6678, 0.0], [0.0, 0.0, 61.9063]], "boundary_z": 38.22, "held_atoms": [1, 2, 8, 9, 15, 16, 22, 23, 29, 30, 31, 32, 120, 122, 123, 131, 133, 134, 142, 144, 145, 153, 155, 156], "clean": ["Si -1.916 3.330 7.995", "Si 0.008 4.442 8.755", "Si 0.011 4.439 11.109", "Si 1.936 5.550 11.895", "Si 1.938 5.548 14.251", "Si -3.836 6.660 15.037", "Si -3.834 6.658 17.394", "Si -3.840 6.665 7.995", "Si 1.934 1.108 8.755", "Si 1.936 1.105 11.109", "Si 3.861 2.217 11.895", "Si 3.863 2.215 14.251", "Si -1.911 3.326 15.037", "Si -1.909 3.324 17.394", "Si 1.934 3.331 7.996", "Si 3.859 4.442 8.755", "Si 3.861 4.439 11.109", "Si -1.913 5.550 11.895", "Si -1.911 5.548 14.252", "Si 0.013 6.660 15.037", "Si 0.015 6.658 17.394", "Si 0.009 6.664 7.995", "Si 5.783 1.107 8.755", "Si 5.786 1.105 11.109", "Si 0.011 2.217 11.895", "Si 0.013 2.215 14.251", "Si 1.938 3.326 15.037", "Si 1.940 3.324 17.394", "H -1.917 3.331 6.500", "H -3.843 6.665 6.500", "H 1.934 3.329 6.501", "H 0.007 6.664 6.500", "Si 1.940 1.101 18.180", "Si 1.942 1.100 20.537", "Si 3.867 2.211 21.322", "Si 3.869 2.209 23.679", "Si -1.906 3.320 24.465", "Si -1.904 3.319 26.822", "Si 0.021 4.430 27.608", "Si 0.022 4.428 29.965", "Si 1.947 5.540 30.750", "Si 0.015 4.435 18.180", "Si 0.017 4.433 20.537", "Si 1.942 5.545 21.322", "Si 1.944 5.543 23.679", "Si -3.831 6.654 24.465", "Si -3.828 6.652 26.822", "Si 1.946 1.096 27.608", "Si 1.947 1.094 29.965", "Si 3.872 2.206 30.750", "Si 5.790 1.101 18.180", "Si 5.792 1.100 20.537", "Si 0.017 2.211 21.322", "Si 0.019 2.209 23.679", "Si 1.944 3.320 24.465", "Si 1.946 3.319 26.822", "Si 3.870 4.430 27.608", "Si 3.872 4.428 29.965", "Si -1.903 5.540 30.750", "Si 3.865 4.435 18.180", "Si 3.867 4.434 20.537", "Si -1.908 5.545 21.322", "Si -1.906 5.543 23.679", "Si 0.019 6.654 24.465", "Si 0.021 6.652 26.822", "Si 5.795 1.096 27.608", "Si 5.797 1.095 29.965", "Si 0.022 2.206 30.750", "Si 1.948 5.539 33.107", "Si -3.827 6.650 33.893", "Si -3.823 6.648 36.241", "Si 1.951 1.092 37.137", "Si 0.019 2.199 39.100", "Si 0.023 2.205 33.107", "Si 1.948 3.316 33.893", "Si 1.952 3.315 36.241", "Si 3.876 4.426 37.137", "Si 1.944 5.532 39.100", "Co 5.794 1.087 39.485", "Si 5.798 1.085 41.914", "Si 1.945 3.310 40.379", "Co 0.021 6.643 42.619", "Si -0.001 6.655 44.929", "Si 0.017 2.200 43.371", "Co 0.020 4.421 39.484", "Si 0.024 4.419 41.914", "Si 3.870 6.644 40.379", "Co 5.795 3.309 42.619", "Si 5.773 3.321 44.929", "Si 1.941 5.534 43.371", "Si -1.902 5.538 33.108", "Si 0.023 6.650 33.893", "Si 0.027 6.648 36.241", "Si 5.801 1.092 37.138", "Si 3.869 2.199 39.100", "Si 3.873 2.205 33.107", "Si -1.902 3.316 33.893", "Si -1.898 3.314 36.241", "Si 0.026 4.426 37.137", "Si -1.905 5.532 39.100", "Co 1.944 1.087 39.484", "Si 1.949 1.085 41.914", "Si 5.795 3.310 40.379", "Co 3.870 6.643 42.619", "Si 3.849 6.655 44.929", "Si 3.866 2.200 43.371", "Co 3.869 4.421 39.485", "Si 3.874 4.419 41.914", "Si 0.020 6.644 40.379", "Co 1.946 3.309 42.619", "Si 1.924 3.321 44.929", "Si -1.908 5.534 43.371", "Co -1.926 5.544 45.662", "Si -1.922 5.541 47.957", "Si 5.772 1.100 46.368", "Co 3.847 4.433 48.674", "Si 3.862 4.424 50.980", "Si -0.007 6.658 49.381", "Co 1.934 3.315 51.678", "Si 1.925 3.321 53.972", "Si -1.920 5.540 52.421", "Co 0.000 2.209 54.689", "Si 3.850 4.431 55.406", "Co -0.001 2.210 45.662", "Si 0.003 2.207 47.957", "Si 3.847 4.434 46.368", "Co 5.772 1.099 48.674", "Si 5.787 1.091 50.980", "Si 1.918 3.324 49.381", "Co 0.009 6.649 51.678", "Si 0.000 6.654 53.972", "Si 0.004 2.206 52.421", "Co -1.925 5.543 54.689", "Si 5.774 1.097 55.406", "Co 1.924 5.544 45.662", "Si 1.928 5.541 47.957", "Si 1.922 1.100 46.368", "Co -0.003 4.433 48.674", "Si 0.012 4.424 50.980", "Si 3.843 6.658 49.381", "Co 5.783 3.315 51.678", "Si 5.774 3.321 53.972", "Si 1.929 5.540 52.421", "Co 3.850 2.209 54.689", "Si 0.000 4.431 55.406", "Co 3.848 2.210 45.662", "Si 3.853 2.207 47.957", "Si -0.003 4.434 46.368", "Co 1.922 1.099 48.674", "Si 1.937 1.091 50.980", "Si 5.768 3.324 49.381", "Co 3.858 6.649 51.678", "Si 3.850 6.654 53.972", "Si 3.854 2.206 52.421", "Co 1.925 5.543 54.689", "Si 1.925 1.097 55.406"], "doped": ["Si -1.916 3.330 8.130", "Si 0.008 4.442 8.889", "Si 0.012 4.439 11.245", "Si 1.938 5.550 12.033", "Si 1.941 5.548 14.391", "Si -3.834 6.659 15.180", "Si -3.831 6.657 17.540", "Si -3.840 6.665 8.130", "Si 1.934 1.108 8.890", "Si 1.937 1.105 11.246", "Si 3.862 2.216 12.033", "Si 3.865 2.214 14.390", "Si -1.909 3.325 15.178", "Si -1.906 3.323 17.536", "Si 1.934 3.331 8.130", "Si 3.859 4.442 8.889", "Si 3.862 4.439 11.245", "Si -1.912 5.550 12.034", "Si -1.909 5.548 14.392", "Si 0.016 6.659 15.178", "Si 0.019 6.657 17.536", "Si 0.009 6.664 8.130", "Si 5.783 1.107 8.890", "Si 5.787 1.105 11.246", "Si 0.013 2.216 12.033", "Si 0.016 2.214 14.391", "Si 1.941 3.325 15.178", "Si 1.944 3.323 17.536", "H -1.917 3.331 6.635", "H -3.843 6.665 6.635", "H 1.934 3.329 6.635", "H 0.007 6.664 6.635", "Si 1.946 1.101 18.325", "Si 1.949 1.099 20.684", "Si 3.873 2.209 21.481", "Si 3.875 2.207 23.843", "Si -1.893 3.321 24.622", "Si -1.887 3.321 26.981", "Si 0.031 4.427 27.814", "Si 0.033 4.426 30.195", "Si 1.983 5.548 30.934", "Si 0.020 4.434 18.321", "Si 0.023 4.432 20.678", "Si 1.947 5.542 21.467", "Si 1.949 5.541 23.824", "Si -3.823 6.652 24.605", "Si -3.820 6.650 26.959", "Si 1.954 1.092 27.748", "Si 1.950 1.088 30.099", "Si 3.886 2.201 30.866", "Si 5.793 1.101 18.325", "Si 5.795 1.099 20.684", "Si 0.023 2.210 21.467", "Si 0.026 2.209 23.824", "Si 1.946 3.321 24.622", "Si 1.945 3.322 26.982", "Si 3.881 4.428 27.749", "Si 3.883 4.434 30.099", "Si -1.913 5.549 30.934", "Si 3.869 4.433 18.325", "Si 3.872 4.430 20.684", "Si -1.900 5.542 21.468", "Si -1.897 5.540 23.824", "Si 0.027 6.646 24.622", "Si 0.030 6.640 26.981", "Si 5.807 1.092 27.749", "Si 5.815 1.087 30.100", "Si 0.036 2.175 30.934", "Si 2.146 5.642 33.295", "B -3.810 6.644 33.985", "Si -3.812 6.645 36.041", "Si 1.930 1.065 37.130", "Si 0.019 2.194 39.066", "Si 0.036 1.987 33.295", "Si 1.942 3.324 33.928", "Si 1.975 3.304 36.259", "Si 3.893 4.463 37.130", "Si 1.946 5.532 39.068", "Co 5.799 1.083 39.491", "Si 5.795 1.085 41.901", "Si 1.946 3.308 40.372", "Co 0.015 6.646 42.616", "Si -0.002 6.655 44.924", "Si 0.012 2.202 43.361", "Co 0.021 4.419 39.500", "Si 0.020 4.419 41.903", "Si 3.871 6.642 40.376", "Co 5.789 3.310 42.616", "Si 5.772 3.321 44.924", "Si 1.937 5.535 43.361", "Si -2.076 5.643 33.295", "Si 0.040 6.618 33.928", "Si 0.039 6.656 36.259", "Si 5.855 1.064 37.130", "Si 3.869 2.197 39.074", "Si 3.885 2.201 33.219", "Si -1.862 3.324 33.928", "Si -1.896 3.304 36.259", "Si 0.043 4.419 37.154", "Si -1.908 5.532 39.068", "Co 1.943 1.083 39.491", "Si 1.944 1.085 41.901", "Si 5.797 3.308 40.371", "Co 3.865 6.645 42.619", "Si 3.847 6.655 44.925", "Si 3.862 2.202 43.359", "Co 3.871 4.423 39.492", "Si 3.870 4.420 41.901", "Si 0.021 6.641 40.371", "Co 1.941 3.310 42.616", "Si 1.922 3.321 44.924", "Si -1.913 5.535 43.361", "Co -1.928 5.544 45.656", "Si -1.923 5.542 47.952", "Si 5.767 1.102 46.365", "Co 3.847 4.433 48.670", "Si 3.863 4.424 50.978", "Si -0.007 6.659 49.379", "Co 1.934 3.315 51.677", "Si 1.925 3.321 53.972", "Si -1.921 5.541 52.420", "Co 0.000 2.209 54.689", "Si 3.850 4.431 55.406", "Co -0.004 2.212 45.657", "Si 0.002 2.208 47.952", "Si 3.842 4.436 46.365", "Co 5.771 1.100 48.671", "Si 5.788 1.090 50.978", "Si 1.918 3.325 49.379", "Co 0.009 6.649 51.677", "Si 0.000 6.654 53.972", "Si 0.004 2.206 52.420", "Co -1.925 5.543 54.689", "Si 5.774 1.098 55.406", "Co 1.920 5.545 45.657", "Si 1.927 5.542 47.952", "Si 1.917 1.102 46.365", "Co -0.003 4.434 48.672", "Si 0.014 4.424 50.978", "Si 3.843 6.658 49.379", "Co 5.783 3.315 51.677", "Si 5.774 3.321 53.972", "Si 1.929 5.540 52.420", "Co 3.850 2.209 54.689", "Si 0.000 4.431 55.406", "Co 3.845 2.211 45.656", "Si 3.852 2.208 47.952", "Si -0.008 4.436 46.366", "Co 1.922 1.100 48.670", "Si 1.938 1.090 50.978", "Si 5.767 3.324 49.379", "Co 3.859 6.649 51.677", "Si 3.850 6.654 53.972", "Si 3.854 2.207 52.419", "Co 1.925 5.543 54.689", "Si 1.925 1.098 55.406"]}, "notes_on_the_results": {"warnings": ["In r²SCAN the Fermi level of the doped cell lies at or past a band edge of Si. Carriers then limit the shift, which depends on the method's gap and the slab's thickness.", "In HSE06 the Fermi level of the doped cell lies at or past a band edge of Si. Carriers then limit the shift, which depends on the method's gap and the slab's thickness.", "Inside CoSi₂, r²SCAN puts B 0.86 eV lower in place of Co, so the main value from there isn't counted from its lowest site.", "In r²SCAN B lies lower inside CoSi₂ than on any site that was found at the interface.", "In r²SCAN the segregation energy from CoSi₂ changes by −0.17 eV at the lower density, so the main value isn't a lone dopant's."]}, "run_times": ["r²SCAN relaxation in our DFT code, 28 runs (156 to 157 atoms): 126 to 430 s each on 16 vCPUs (AMD EPYC, Intel Xeon).", "search of the dopant's sites with the learned potential PET-MAD (156 atoms): 454 s on 16 vCPUs (Intel Xeon).", "r²SCAN single point in our DFT code, 24 runs (2 to 156 atoms): 3 to 550 s each on 16 vCPUs (AMD EPYC, Intel Xeon).", "HSE06 single point in our DFT code, 10 runs (156 atoms): 228 to 444 s each on 32 vCPUs (AMD EPYC).", "r²SCAN relaxation in our DFT code, 5 runs (468 atoms): 600 to 1,108 s each on 32 vCPUs (AMD EPYC).", "r²SCAN single point in our DFT code, 4 runs (468 atoms): 395 to 718 s each on 32 vCPUs (AMD EPYC).", "r²SCAN band edges of a bulk crystal in our DFT code, 2 runs (2 atoms): 5 s each on 16 vCPUs (AMD EPYC).", "HSE06 band edges of a bulk crystal in our DFT code (2 atoms): 7 s on 16 vCPUs (AMD EPYC)."]}